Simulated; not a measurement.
{"formula": "MgGeN2", "space_group": "Pna2_1", "property": "lattice thermal conductivity", "of": {"temperature_K": 300}, "method": {"name": "the phonons' Boltzmann equation with three-phonon, four-phonon and isotope scattering, and wave-like tunnelling between branches, on forces from r²SCAN", "program": "The DFT code, phono3py 4.13 and FourPhonon 1.3, with our own scripts for the force constants", "known_error": "In our test of r²SCAN near 300 K on 44 crystals that are bonded in three dimensions, it lay typically 13% above single crystals' measured values and 50% above polycrystals', and one in ten was off by a factor of 2."}, "notes": ["The crystal is taken as perfectly ordered, and any mixing of its elements on one kind of site, as in a solid solution, would usually lower the conductivity, and greatly if their masses differ widely.", "The conductivity is a mean over directions, for the perfect lattice as it is at 0 K, whether or not that survives to this temperature.", "The force constants were fitted to the forces in 86 randomly displaced supercells, with Born charges found by perturbation theory with r²SCAN.", "The strongest bonds set the cubic forces' share, which says little of a loosely held atom.", "The carriers' medians are weighted by the heat that each mode carries, and that of the free path needn't be the product of the other two. These medians follow whichever modes still carry the heat, so more scattering can raise them.", "Branches are counted from the lowest at each wavevector.", "The phonons' mesh has 441 wavevectors, and a listed mode's share of the heat is that of all its equivalent wavevectors together. The modes nearest Γ also stand for the longer waves that the mesh misses, so their shares, and those of the lowest frequencies, depend on the mesh.", "The grains' walls are taken to scatter every phonon.", "Wavevectors q are in the reciprocal axes of the conventional cell.", "The remaining notes are on the crystal's structure and ground state.", "The gap in r²SCAN is typically 20 to 30% too narrow, by our tests."], "structure": {"cell": {"a": 5.498, "b": 6.606, "c": 5.171}, "sites": [["Mg", "4a", 0.0849, 0.1234, 0], ["Ge", "4a", 0.0736, 0.6258, 0.0078], ["N", "4a", 0.0598, 0.6066, 0.3673], ["N", "4a", 0.1006, 0.1439, 0.406]], "relaxed_in": "r²SCAN", "starting_structure": "a calculated one from the Materials Project"}, "values": {"conductivity_W_per_m_K": 65, "conductivity_by_axis_W_per_m_K": {"a": 63, "b": 66, "c": 68}, "isotopically_pure_conductivity_W_per_m_K": 72, "conductivity_in_100_nm_grains_W_per_m_K": 22, "lattice_thermal_diffusivity_mm2_per_s": 27, "isochoric_heat_capacity_MJ_per_m3_K": 2.41, "heat_carriers": {"median_free_path_nm": 280, "median_speed_km_per_s": 4.3, "median_lifetime_ps": 59, "percent_of_heat_capacity_that_carries_half_the_heat": 0.97}, "frequency_below_which_heat_is_carried_cm-1": {"50%": 90, "90%": 213}, "percent_of_heat_by_frequency_cm-1": {"0 to 50": 17, "50 to 100": 39, "100 to 150": 27, "150 to 200": 6, "200 to 250": 4, "250 to 300": 4, "over 300": 3}, "percent_of_heat_by_branch": {"1": 30, "2": 29, "3": 23, "4": 3, "5": 2, "6": 1, "7 to 48": 12}, "modes_that_carry_the_most_heat": [{"branch": 3, "at": "q = (0, 1/7, 0)", "equivalent_wavevectors": 2, "frequency_cm-1": 57, "speed_km_per_s": 7.8, "lifetime_ps": 190, "percent_of_heat": 3.0}, {"branch": 2, "at": "q = (0, 1/7, 0)", "equivalent_wavevectors": 2, "frequency_cm-1": 36, "speed_km_per_s": 5.0, "lifetime_ps": 370, "percent_of_heat": 2.4}, {"branch": 2, "at": "q = (0, 0, 1/9)", "equivalent_wavevectors": 2, "frequency_cm-1": 34, "speed_km_per_s": 4.6, "lifetime_ps": 420, "percent_of_heat": 2.3}, {"branch": 3, "at": "q = (1/7, 1/7, 1/9)", "equivalent_wavevectors": 8, "frequency_cm-1": 107, "speed_km_per_s": 7.6, "lifetime_ps": 45, "percent_of_heat": 2.2}, {"branch": 1, "at": "q = (1/7, 1/7, 1/9)", "equivalent_wavevectors": 8, "frequency_cm-1": 57, "speed_km_per_s": 4.3, "lifetime_ps": 130, "percent_of_heat": 2.2}, {"branch": 3, "at": "q = (0, 1/7, 1/9)", "equivalent_wavevectors": 4, "frequency_cm-1": 82, "speed_km_per_s": 7.8, "lifetime_ps": 79, "percent_of_heat": 2.2}, {"branch": 1, "at": "q = (0, 1/7, 0)", "equivalent_wavevectors": 2, "frequency_cm-1": 34, "speed_km_per_s": 4.7, "lifetime_ps": 360, "percent_of_heat": 2.1}, {"branch": 3, "at": "q = (1/7, 0, 1/9)", "equivalent_wavevectors": 4, "frequency_cm-1": 85, "speed_km_per_s": 7.4, "lifetime_ps": 75, "percent_of_heat": 2.1}], "heat_capacity_weighted_anharmonic_linewidth_percent_of_frequency": 0.41, "cubic_forces_at_classical_thermal_displacements_percent_of_harmonic": 14, "four_phonon_percent_of_heat_carrying_phonons_scattering": 2, "tunnelling_percent_of_conductivity": 0}, "ground_state": {"method": "r²SCAN", "program": "dft", "energy_above_hull_meV_per_atom": 0, "magnetic_order": "none"}, "notes_on_the_results": {"notes": ["The conductivity would be 2% higher without four-phonon scattering, and 1% lower in the relaxation-time approximation.", "Our own correction for the longest sound waves, which phono3py's mesh samples poorly, gives 15% of the conductivity.", "A separate calculation of its harmonic spectrum, by frozen waves, found no imaginary mode at its own wavevectors.", "The remaining notes are on the crystal's structure and ground state.", "An estimate puts this formula's other structure higher. It rests on a stored DFT result in the DFT code's r²SCAN+rVV10, shifted by a fit to the scale of the DFT code's r²SCAN. Only the shift depends on a structure that a learned potential relaxed."]}, "run_times": {"this_property": ["Drawing of randomly displaced supercells: 2 s on 4 vCPUs (Intel Xeon).", "r²SCAN single point, 58 runs: from 7 s (48 atoms, 12 k-points) to 39 s (80 atoms, 4 k-points) on 16 vCPUs, summing to 13 min.", "r²SCAN single point, 32 runs: from 12 s (48 atoms, 6 k-points) to 37 s (48 atoms, 9 k-points) on 4 vCPUs, summing to 11 min.", "r²SCAN DFPT permittivity and Born charges with their ground state (16 atoms, 54 k-points, 360-point k-mesh for the field's response in a reduced basis): 3.7 min on 16 vCPUs (Intel Xeon).", "phono3py and FourPhonon, phonon Boltzmann transport with three-phonon scattering and randomly sampled four-phonon processes, after a fit of force constants to given forces (16 atoms, 441 three-phonon q-points): 2.9 min on 16 vCPUs (Intel Xeon).", "Together these used 5.9 vCPU-hours."]}}